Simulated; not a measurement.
{"formula": "Cs3ScSb2", "space_group": "Ibam", "property": "spin–orbit splittings at the band edges", "method": {"name": "r²SCAN with spin–orbit coupling", "program": "dft", "known_error": "In our tests on 11 semiconductors with no atom heavier than tellurium, r²SCAN's split-off energies were typically 5% under the measured ones (in Carrier and Wei, arXiv:cond-mat/0403409), while its gaps are usually too narrow, and its spin splittings have had only one test against measurement (Sakano et al., arXiv:1205.3005)."}, "notes": ["The bands, and so the gap, were made self-consistent with spin–orbit coupling, with no atom moved.", "The crystal has an inversion, which with time reversal keeps every level twofold, so no band's spins are split.", "The remaining notes are on the crystal's structure and ground state.", "Without spin–orbit coupling, a narrow gap in r²SCAN+rVV10 of a compound of Sb, Te, Hg or Tl can be too wide as well as too narrow."], "structure": {"cell": {"a": 8.991, "b": 16.559, "c": 7.503}, "sites": [["Cs", "4a", 0, 0, 0.25], ["Cs", "8j", 0.2254, 0.3207, 0], ["Sc", "4b", 0.5, 0, 0.25], ["Sb", "8j", 0.1771, 0.592, 0]], "relaxed_in": "r²SCAN+rVV10", "starting_structure": "a guess, made by putting other elements into another crystal's structure, and relaxing or resizing it with learned potentials"}, "values": {"r²SCAN_gap_without_the_coupling_eV": 1.06, "r²SCAN_gap_with_the_coupling_eV": 1.04, "valence_top_at": "Γ", "conduction_bottom_at": "Γ", "valence_spin_splitting_meV": 0, "valence_spin_splitting_coefficient_α_eV_Å": 0, "conduction_spin_splitting_meV": 0, "conduction_spin_splitting_coefficient_α_eV_Å": 0}, "ground_state": {"method": "r²SCAN+rVV10", "program": "dft", "energy_above_hull_meV_per_atom": 0, "magnetic_order": "none"}, "notes_on_the_results": {"notes": ["Without the coupling, neither edge is a threefold level that lies clear of the other bands, so no split-off energy is given."]}, "run_times": {"this_property": ["r²SCAN single point, 2 runs (12 atoms): 10 s (16 k-points) and 24 s (75 k-points) on 4 vCPUs (Intel Xeon).", "r²SCAN single point with band energies, 2 runs (12 atoms, 16 k-points): 13 s (bands at 4 k-points) and 33 s (bands at 32 k-points) on 4 vCPUs (Intel Xeon).", "r²SCAN+SOC single point with band energies (12 atoms, 16 k-points, with a search for the band edges over many further k-points): 28 s on 16 vCPUs (Intel Xeon).", "Together these used 13 vCPU-minutes."]}}